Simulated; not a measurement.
{"formula": "Y2GaP", "space_group": "Cmcm", "property": "optical response and colour of a metal", "method": {"name": "r²SCAN", "program": "dft", "known_error": "In our tests on 21 metals, its reflectance near 633 nm missed the measured one by 4 percentage points in the median, but by 19 to 28 in copper, TiN and AuAl₂, and in an earlier test by 38 in VN."}, "notes": ["The spectrum is that of independent particles, without local fields or spin–orbit coupling. The free electrons' damping isn't calculated, but taken as 0.1 eV. The transitions between bands are smeared by 0.1 eV, and their lifetimes, which would smooth peaks and dips, are left out.", "A reflectance is a flat surface's at normal incidence, and the colour is that of its mirror reflection in daylight. They and ε are means over polarisations. The film is free-standing and has that mean ε, and the sunlight is AM1.5G. The sphere is far smaller than the wavelength, and a value for a range is a mean over photon energy.", "The lowest plasmon is taken as the first energy at which ε₁ rises through zero with an ε₂ under 2, or under 5 if that zero is sharp. The strongest peak of energy loss can lie far higher. Over 8 eV ε₁ often grazes zero, so the plasmon can be many eV wide, and another zero could have counted. Its energy hasn't been tested against measurement."], "structure": {"cell": {"a": 4.127, "b": 22.621, "c": 4.041}, "sites": [["Y", "4c", 0, 0.0677, 0.25], ["Y", "4c", 0, 0.3117, 0.25], ["Ga", "4c", 0, 0.4647, 0.25], ["P", "4c", 0, 0.1885, 0.25]], "relaxed_in": "r²SCAN", "starting_structure": "a calculated one from the Alexandria database"}, "values": {"unscreened_plasma_energy_of_free_electrons_eV": 2.92, "least_unscreened_plasma_energy_over_polarisations_eV": 1.11, "polarisation_of_plasmon_and_onset": "along a", "lowest_plasmon_eV": 15.2, "interband_onset_eV": null, "reflectance_percent": {"450 nm": 39, "550 nm": 40, "633 nm": 39, "650 nm": 38}, "permittivity_at_633_nm": {"ε1": 9.3, "ε2": 13}, "interband_ε2": {"0.5 eV": 16, "0.75 eV": 6.8, "1 eV": 9.5, "1.25 eV": 7.7, "1.5 eV": 8.3, "2 eV": 13, "3 eV": 10, "5 eV": 8.0}, "colour_CIELAB": {"L*": 69, "a*": -1, "b*": 0, "C*": 1}, "sunlight_absorbed_by_an_opaque_piece_percent": 58, "daylight_through_a_10_nm_film_percent": 33, "width_of_hyperbolic_range_eV": 0.62, "absorption_of_a_small_sphere_in_water_um2_per_um3": {"400 to 700 nm": 13, "700 to 1350 nm": 8.1}, "mean_interband_ε2_from_800_to_2500_nm": 8.7}, "ground_state": {"method": "r²SCAN", "program": "dft", "energy_above_hull_meV_per_atom": 12, "magnetic_order": "none"}, "notes_on_the_results": {"notes": ["The free electrons' plasma energy is 2.92 eV (3.6 along a, 1.1 along b and 3.4 along c). The plasmon is given for light polarised along a, where the crystal conducts best. That polarisation's ε₁ first rises through zero at 1.24 eV, but with an ε₂ of 5.5 that is too damped to count as a plasmon. The lowest zero that is sharp, or has little loss, is the plasmon at 15.20 eV.", "Up to 8 eV, the mean ε₂ of the transitions between bands has local peaks of 11 at 1.1 eV, 14 at 2.1 eV and 10 at 4.2 eV. For light polarised along a, the ε₂ of the transitions between bands is already over 1 at 0.3 eV, the lowest energy that is looked at, so no onset is given. A clear window, in which it stays under 1 just above the plasmon, is looked for only where the plasmon lies under 5 eV.", "At 633 nm, by axis, ε is 6.8 + 6.4i along a, 15 + 22i along b and 6.4 + 10i along c. Depending on the polarisation, it reflects 29% along a, 51% along b and 36% along c, a contrast of 21 points by the unrounded values.", "Between 0.5 and 5 eV, a small sphere of it in water absorbs with its most prominent peak at 1.28 eV, where its cross-section for each volume is 9.8 μm² per μm³ and ε is 0.62 + 5.4i for the polarisation that absorbs most. By 5 eV that cross-section has risen further, to 51. The sphere's plasmon needs ε₁ near −3.5 and a small ε₂.", "From 0.35 eV to 0.97 eV the crystal is hyperbolic: ε₁ is negative for one polarisation and positive for another, and in both larger in size than ε₂. The loss matters least at 0.64 eV, where ε is −30 + 16i along a, 15 + 5.3i along b and −15 + 15i along c. Its lower end is set by the positive ε₁, and just beyond it ε is 12 + 12i along b. Its upper end is set by the negative ε₁, and just beyond it ε is −6.4 + 6.5i along a."]}, "run_times": {"this_property": ["r²SCAN single point with independent-particle optics (8 atoms, 324 k-points, 115 bands, k·p interpolation between the k-points): 1.8 min on 4 vCPUs (AMD EPYC)."]}}